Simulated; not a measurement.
{"formula": "Gd3ONS2", "space_group": "C2/m", "property": "magnetic ground state among collinear orders", "method": {"name": "r²SCAN", "program": "dft", "known_error": "On compounds whose moments are Gd's in our tests, it told rightly whether a magnet has a net moment or is an antiferromagnet in 74 of 88, and gave a net moment to 14 of the 68 antiferromagnets. Its competing phases and elements may have used any of our builds. Put on one zero, their energies agreed within 0.13 meV per atom in nine of ten, but about one magnetic run in fifty ended in another state."}, "notes": ["The moments are spins alone, and a site's is that within a sphere whose radius is about 0.4 of its atom's shortest bond.", "A label such as Gd1 counts that element's sites, in the structure's order.", "The gap in r²SCAN is typically 20 to 30% too narrow, by our tests."], "caution": "Some of these results are doubtful; see the notes after them.", "structure": {"cell": {"a": 15.258, "b": 3.878, "c": 9.627, "beta": 99.11}, "sites": [["Gd", "4i", 0.0504, 0, 0.2655], ["Gd", "4i", 0.1982, 0, 0.6714], ["Gd", "4i", 0.3878, 0, 0.0533], ["O", "4i", 0.4619, 0, 0.8599], ["N", "4i", 0.097, 0, 0.8068], ["S", "4i", 0.2138, 0, 0.1527], ["S", "4i", 0.3662, 0, 0.5278]], "relaxed_in": "r²SCAN", "starting_structure": "a calculated one, made by putting other elements into a structure from the Materials Project or the Crystallography Open Database and relaxing it with the learned potential PET-OMat"}, "values": {"magnetic_order": "antiferromagnetic", "kind_of_order_is_decided_in_this_method": false, "net_moment_μB_per_formula_unit": 0.0, "site_moments_μB": {"Gd1": [6.84, -6.84], "Gd2": [6.81, -6.81], "Gd3": [6.87, -6.87]}, "list_of_orders": [{"order": "the ground state's order (spins opposed in all of the Gd1–Gd3 pairs at 3.53 Å, all of the Gd2–Gd3 pairs at 3.69 Å, none of the Gd3–Gd3 pairs at 3.73 Å, none of the Gd1–Gd2 pairs at 4.25 Å, all at 5.71 Å, all of the Gd2–Gd3 pairs at 5.79 Å and all of the Gd1–Gd3 pairs at 5.83 Å)", "energy_meV_per_magnetic_atom": -5.8}, {"order": "spins opposed in all of the Gd1–Gd3 pairs at 3.53 Å, all of the Gd2–Gd3 pairs at 3.69 Å, all of the Gd3–Gd3 pairs at 3.73 Å, all of the Gd1–Gd2 pairs at 4.25 Å, all at 5.71 Å, all of the Gd2–Gd3 pairs at 5.79 Å and none of the Gd1–Gd3 pairs at 5.83 Å", "energy_meV_per_magnetic_atom": -5.1}, {"order": "spins opposed in all of the Gd1–Gd3 pairs at 3.53 Å, all of the Gd2–Gd3 pairs at 3.69 Å, none of the Gd3–Gd3 pairs at 3.73 Å, all of the Gd1–Gd2 pairs at 4.25 Å, all at 5.71 Å, none of the Gd2–Gd3 pairs at 5.79 Å and none of the Gd1–Gd3 pairs at 5.83 Å", "energy_meV_per_magnetic_atom": -5.0}, {"order": "parallel spins", "energy_meV_per_magnetic_atom": 0}]}, "ground_state": {"method": "r²SCAN", "program": "dft", "energy_above_hull_meV_per_atom": 5}, "notes_on_the_results": {"notes": ["By their coarse meshes of k-points, the list's energies can be several meV off.", "The magnetic order is undecided, since the lowest states are too close to rank with confidence. One of them has a net moment of 7.0 μB per formula unit, and the values are for another. Spins are opposed in all of the Gd1–Gd3 pairs at 3.53 Å and in all of the Gd2–Gd3 pairs at 3.69 Å. The pairs that S bridges at over 140° are Gd–S–Gd at 5.71 to 5.83 Å (175 to 177°), all opposed.", "This is the lowest state found from 42 collinear starts. The list's distances and energies, per Gd, are from rougher runs with fewer k-points, on the structure relaxed from parallel spins. With the full k-points, and relaxed only where that promised a gain, this state lies 5.8 meV per Gd below parallel spins. Relaxing this order promised next to no gain, so its structure is the one to which the parallel start relaxed. The list leaves out further states, from −5.0 up."]}}